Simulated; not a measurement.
{"formula": "ZnPdRh2O6", "space_group": "Cmmm", "property": "magnetocrystalline anisotropy and orbital moments", "method": {"name": "r²SCAN with spin–orbit coupling, by second variation with a local stand-in for r²SCAN's exchange–correlation kernel in the spins' response", "program": "dft", "known_error": "On 20 ferromagnetic metals in our tests, given their measured structures and orders, it had the measured easy direction for 15 and the anisotropy constant within a factor of two for 10, but another order can reverse its sign."}, "notes": ["These values belong to the calculated collinear order, which may well not be the real one, and another order would have others.", "The finest k-mesh has 3,456 points, with 71 empty bands and a smearing of 0.1 eV.", "An element's sites are numbered as they come in the structure.", "The remaining notes are on the crystal's structure and ground state.", "Without a U, r²SCAN can turn an insulating oxide or halide with moments into a metal.", "r²SCAN can give a metal moments that are too large, or that the real one lacks, and can choose the wrong order."], "caution": "The crystal's structure or ground state is in some doubt; see the notes after the results.", "structure": {"cell": {"a": 7.139, "b": 9.954, "c": 3.087}, "sites": [["Zn", "2a", 0, 0, 0], ["Pd", "2b", 0.5, 0, 0], ["Rh", "4f", 0.25, 0.25, 0.5], ["O", "4j", 0, 0.1491, 0.5], ["O", "8p", 0.1972, 0.3666, 0]], "relaxed_in": "r²SCAN", "starting_structure": "a calculated one from the Open Quantum Materials Database"}, "values": {"anisotropy_constant_MJ_per_m3": null}, "ground_state": {"method": "r²SCAN", "program": "dft", "energy_above_hull_meV_per_atom": 72, "magnetic_order": "ferromagnetic"}, "notes_on_the_results": {"notes": ["None of the figures below is given as a value, since it is an oxide or a halide that comes out as a metal, which is often false and then spoils the anisotropy.", "Spin–orbit coupling is added to the collinear state by second variation. In r²SCAN the spin moments within atomic spheres are Pd 0.06, Rh 0.38, O1 0.10, O2 0.10 μB. The net spin moment gives μ₀M = 0.18 T.", "The easiest direction comes out as a. Spins along c cost 0.284 meV per magnetic atom more, and along b, the hardest, 0.417. The barrier between the first two is K = 0.83 MJ/m³, to within about 0.08 from the k-points and their smearing.", "Orbital moments within atomic spheres, in second variation, with the spins along a and then along c, and positive where parallel to the atom's spin: Pd 0.003 and 0.018; Rh 0.076 and 0.055; O1 0.006 and 0.000; O2 0.003 and 0.008 μB.", "The remaining notes are on the crystal's structure and ground state.", "The ground state leaves out spin–orbit coupling, which is strong on Rh, and can change or remove the moments, and with them the order and any gap."]}, "run_times": {"this_property": ["r²SCAN single point with force-theorem magnetic anisotropy, 2 runs (10 atoms, 432 k-points, spin-polarised): 34 s and 76 s (3,456-point k-mesh for the non-self-consistent bands) on 16 vCPUs (AMD EPYC).", "pymatgen, Ewald sums of magnetic dipoles: 1 s on 4 vCPUs (AMD EPYC).", "Together these used 29 vCPU-minutes."]}}